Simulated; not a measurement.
{"formula": "CoFeP4O12", "space_group": "C2/c", "property": "altermagnetism and spin splitting", "method": {"name": "r²SCAN+U (U = 2.3 eV on Co and 2.5 eV on Fe)", "program": "dft", "known_error": "Its classing of a given order agreed with a second analysis for all 137 antiferromagnets in our tests, so it is as sure as the calculated order and structure."}, "notes": ["The remaining notes are on the crystal's structure and ground state.", "In our tests on oxides, the gap in r²SCAN with a U missed measured ones by 0.5 eV on average, and was about as often too wide as too narrow.", "r²SCAN+U can choose the wrong magnetic order, or give one to a crystal that really has none."], "structure": {"cell": {"a": 11.861, "b": 8.359, "c": 9.96, "beta": 118.56}, "sites": [["Co", "4c", 0.25, 0.25, 0], ["Fe", "4e", 0, 0.5524, 0.25], ["P", "8f", 0.01, 0.2348, 0.4773], ["P", "8f", 0.195, 0.0065, 0.6968], ["O", "8f", 0.0344, 0.3757, 0.4069], ["O", "8f", 0.0482, 0.2561, 0.918], ["O", "8f", 0.0756, 0.1093, 0.1538], ["O", "8f", 0.142, 0.1399, 0.5658], ["O", "8f", 0.2044, 0.4168, 0.824], ["O", "8f", 0.2322, 0.0761, 0.8479]], "relaxed_in": "r²SCAN+U (U = 2.3 eV on Co and 2.5 eV on Fe)", "starting_structure": "a guess, made by putting other elements into another crystal's structure, and relaxing or resizing it with learned potentials"}, "values": {"is_altermagnet": false, "largest_spin_moment_within_a_sphere_μB": 3.48, "best_other_order_less_best_altermagnet_meV_per_magnetic_atom": -1.7}, "ground_state": {"method": "r²SCAN+U", "program": "dft", "energy_above_hull_meV_per_atom": 0, "magnetic_order": "antiferromagnetic"}, "notes_on_the_results": {"notes": ["In the calculated order, spins are parallel out to 3.27 Å, and opposed in all of the Fe–Fe pairs at 5.06 Å and in all of the Co–Fe pairs at 5.33 Å. The real crystal's pattern can be another.", "It isn't an altermagnet, since a translation takes one spin's atoms to the other's, which makes the two spins' bands the same at every k-point. Of the orders that were searched, the best altermagnet lies 1.7 meV per Co or Fe atom higher. That compares the best order of each sort on the structure and k-points of the search's rougher runs, and so leaves out what each gains by relaxing."]}}